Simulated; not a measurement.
{"formula": "V2GaN", "space_group": "P6_3/mmc", "property": "relaxed structure and formation energy", "method": {"name": "r²SCAN", "program": "dft", "known_error": "On magnetic metals in our tests, it missed measured formation enthalpies by 0.08 eV per atom and volumes by 2% on average. Its competing phases and elements may have used one too. Put on one zero, their energies agreed within 0.13 meV per atom in nine of ten, but about one magnetic run in fifty ended in another state."}, "notes": ["A learned potential took the relaxation's first steps, and DFT finished it. No distortion of lower symmetry was looked for, except any that an order of spins or orbitals brings, so the crystal may be unstable against one.", "The hull is built from a list of measured and predicted phases of these elements, in the same method. Most of those were relaxed by a learned potential and then loosely by DFT, which in a few left the potential's cell as it was.", "In our tests the cohesive energies of 22 transition metals missed by 0.4 eV per atom on average, and a compound carries its elements' errors in proportion.", "The states at the Fermi level are averaged over about 0.1 eV.", "The formation energy is relative to bcc V, α-Ga and N₂ molecules.", "Our list of phases has no other structure of this formula, so none was compared.", "The relaxed crystal is itself among the listed phases, one from the Materials Project.", "r²SCAN can give a metal moments that are too large, or that the real one lacks, and can choose the wrong order."], "caution": "Some of these results are doubtful; see the notes after them.", "values": {"formation_energy_eV_per_atom": -0.863, "energy_above_hull_meV_per_atom": 7, "cohesive_energy_eV_per_atom": 5.11, "band_gap_eV": 0.0, "states_at_fermi_level_per_eV_per_atom": 0.68, "unenhanced_sommerfeld_coefficient_mJ_per_K2_per_mol_of_atoms": 1.6, "density_g_per_cm3": 6.61, "volume_Å3_per_atom": 11.66, "magnetic_order": "antiferromagnetic", "kind_of_order_is_decided_in_this_method": true, "net_moment_μB_per_formula_unit": 0.0, "dimensions_of_bonding": 3, "is_polar": false, "nearest_neighbours_Å": {"V–N": 2.01, "V–Ga": 2.69}, "neighbours": {"V": "3 N at 2.01 Å, 3 Ga at 2.69 Å and 9 V (3 at 2.81 and 6 at 2.88 Å)", "Ga": "6 V at 2.69 Å and 6 Ga at 2.88 Å [anticuboctahedron]", "N": "6 V at 2.01 Å [NV₆ octahedron]"}, "lowest_mixture_of_other_formulas": [{"formula": "V2N", "space_group": "P-31m", "share_of_atoms": 0.45, "formation_energy_eV_per_atom": -1.094, "structure_is_from": "the Materials Project"}, {"formula": "V2Ga5", "space_group": "P4/mbm", "share_of_atoms": 0.35, "formation_energy_eV_per_atom": -0.305, "structure_is_from": "the Materials Project"}, {"formula": "VN", "space_group": "P-6m2", "share_of_atoms": 0.2, "formation_energy_eV_per_atom": -1.355, "structure_is_from": "the Materials Project"}], "energy_above_that_mixture_meV_per_atom": 7}, "structure": {"cell": {"a": 2.876, "c": 13.023}, "sites": [["V", "4f", "1/3", "2/3", 0.587], ["Ga", "2c", "1/3", "2/3", 0.25], ["N", "2a", 0, 0, 0]], "relaxed_in": "r²SCAN", "before_relaxation": {"source": "a calculated one from the Materials Project", "space_group": "P6_3/mmc", "cell": {"a": 2.908, "c": 12.848}, "sites": [["V", "4f", "1/3", "2/3", 0.5856], ["Ga", "2c", "1/3", "2/3", 0.25], ["N", "2a", 0, 0, 0]]}}, "notes_on_the_results": {"notes": ["Through its 3 N, V shares edges with 3 V, and corners with 9 V (V–N–V 91 to 180°). That count leaves out Ga.", "In its magnetic order, a distortion strains the crystal by up to 0.3% and shifts atoms by up to 0.01 Å, which is averaged out in the structure that is given."]}, "run_times": {"relaxation_and_ground_state": ["The learned potential PET-OMat, first guess at the structure, which DFT may not use (8 atoms): 7 s on 4 vCPUs (Intel Xeon).", "r²SCAN single point, 14 runs: from 7 s (8 atoms, 588 k-points, light settings) to 28 s (8 atoms, 588 k-points, spin-polarised, light settings) on 4 vCPUs, summing to 3.3 min.", "r²SCAN single point, 8 runs (16 atoms, spin-polarised): from 9 s (294 k-points, light settings) to 31 s (600 k-points) on 16 vCPUs (AMD EPYC), summing to 2.1 min.", "r²SCAN relaxation, 4 runs (8 atoms): from 11 s (507 k-points, 8 steps) to 31 s (1,200 k-points, 8 steps) on 4 vCPUs, summing to 79 s.", "r²SCAN relaxation, 2 runs (16 atoms, 216 k-points, spin-polarised): 24 s (7 steps) and 42 s (12 steps) on 16 vCPUs (AMD EPYC).", "r²SCAN single point (8 atoms, 588 k-points, spin-polarised, light settings): 1.8 min on 4 vCPUs (Intel Xeon).", "r²SCAN single point with band energies (16 atoms, 600 k-points, bands at 234 k-points, spin-polarised): 44 s on 16 vCPUs (AMD EPYC).", "Together these used 88 vCPU-minutes."]}}